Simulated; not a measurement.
{"material": "monolayer MoSe₂ on VSe₂", "family": "contacts to monolayer semiconductors", "design": {"channel": "MoSe2", "contact": "VSe2", "face": null}, "system": "monolayer MoSe₂ on VSe₂", "channel": "MoSe₂", "contact": "VSe₂", "contact_structure": "1T", "contact_face": "(0001)", "method": "One unstrained sheet on a slab of the contact, relaxed in r²SCAN+rVV10 by our DFT code, with 0.1 eV of Gaussian smearing, from a structure that the learned potential PET-MAD had chosen and relaxed. The free sheet's HSE06 band edges, with spin–orbit shifts from r²SCAN in VASP, are placed by the electrostatic potential at the sheet's innermost atoms. The values are the cells' weighted mean.", "check_against_measurements": {"summary": "Against published spectra of 18 monolayers on clean conductors (such as those of Bruix et al.), hole barriers were 0.20 eV off (root mean square, and 0.64 at worst), and the change from one channel to another 0.13 eV off, while three monolayer transistors' electron barriers (Xing et al. and Liu et al.) were 0.16 to 0.63 eV under the calculated ones. The change from one contact to another is much less sure: in those spectra it was 0.23 eV off, no better than predicting no change (0.20), and in devices, mostly of thicker flakes that were calculated as one sheet, it was 0.34 eV off against 0.42, a gain that rests on one laboratory's series, with only 5 of 14 large calculated changes measured at half their size or more. One more measured contact gave no result, as its relaxation didn't settle. A later comparison, with one spectrum each of MoSSe, WSSe, PtTe₂, phosphorene, arsenene and PbI₂ (such as that of Sakano et al.), was worse: their hole barriers were 0.38 eV off (0.73 for phosphorene), and a change of channel 0.41 eV, against 0.73 for predicting none. Beyond those, only the dichalcogenides of Mo and W, PtSe₂, InSe and GaSe were compared. The other properties, the metallic compounds and most of the other contacts weren't.", "properties": {"electron barrier": {"bar": "missed, with an error of 0.23 eV in a change of contact in spectra, against 0.20 for predicting no change, though it met the bar in devices and, over all the spectra, for a change of channel", "least_change_taken_as_resolved": "0.45 eV"}, "hole barrier": {"bar": "missed, with an error of 0.23 eV in a change of contact in spectra, against 0.20 for predicting no change, though it met the bar in devices and, over all the spectra, for a change of channel", "least_change_taken_as_resolved": "0.45 eV"}}, "failed": {"a barrier's change between two contacts, against spectra": "an error in a change of 0.23 eV, against a bar of 0.40 and 0.20 for predicting no change, though it beat that against devices"}}, "limits": "This is an ideal, clean and static contact to an undoped sheet, unlike a metal that is evaporated straight onto one. The free sheet's edges are moved rigidly, which leaves out the contact's screening of the gap and the mixing of their states. Barriers read from transistors can be far lower. Only pure Fe, Co and Ni have spin, and no charge density wave is looked for. The sheet can shift one thin slab's work function by up to about 0.3 eV.", "definitions": "The electron barrier is the sheet's conduction edge less the Fermi level, and the hole barrier the Fermi level less its valence edge. The spacing is between the two facing planes of atoms. The work of separation parts the two without letting either relax.", "free_sheet": {"structure": "2H", "lattice_A": [3.304, 3.304], "ionisation_energy_eV": 5.622, "electron_affinity_eV": 3.817}, "values": {"electron_barrier_eV": 1.215, "hole_barrier_eV": 0.591, "work_function_of_slab_underside_eV": 5.223, "vacuum_level_change_on_adding_sheet_eV": -0.187, "rigid_work_of_separation_J_per_m2": 0.358, "spacing_between_outer_planes_A": 3.227}, "cells": [{"contact_thickness": "2 layers", "contact_strains": [-0.0086, -0.0086], "area_A2": 9.45, "weight": 0.788, "values": {"electron_barrier_eV": 1.196, "hole_barrier_eV": 0.609, "work_function_of_slab_underside_eV": 5.191, "vacuum_level_change_on_adding_sheet_eV": -0.174, "rigid_work_of_separation_J_per_m2": 0.373, "spacing_between_outer_planes_A": 3.181}, "largest_force_eV_per_A": 0.003, "structure_from_learned_potential": {"cell_A": [[3.304, 0.0, 0.0], [-1.652, 2.861, 0.0], [0.0, 0.0, 30.085]], "symbols": ["Mo", "Se", "Se", "Se", "V", "Se", "Se", "V", "Se"], "positions_A": [[1.645, 2.859, 21.429], [1.645, 4.766, 23.085], [1.647, 4.767, 19.774], [-0.002, -0.004, 16.44], [1.652, 0.946, 14.875], [0.0, 1.903, 13.315], [0.0, 0.0, 10.127], [1.652, 0.954, 8.567], [0.0, 1.907, 7.0]]}, "structure_after_dft": {"cell_A": [[3.304, 0.0, 0.0], [-1.652, 2.861, 0.0], [0.0, 0.0, 30.085]], "symbols": ["Mo", "Se", "Se", "Se", "V", "Se", "Se", "V", "Se"], "positions_A": [[1.65, 2.86, 21.296], [1.65, 4.767, 22.952], [1.65, 4.767, 19.638], [-0.001, -0.001, 16.457], [1.65, 0.952, 14.89], [-0.001, 1.906, 13.333], [0.0, 0.0, 10.245], [1.652, 0.954, 8.692], [0.0, 1.907, 7.119]]}}, {"contact_thickness": "2 layers", "contact_strains": [0.0319, 0.0319], "area_A2": 122.88, "weight": 0.212, "values": {"electron_barrier_eV": 1.284, "hole_barrier_eV": 0.521, "work_function_of_slab_underside_eV": 5.339, "vacuum_level_change_on_adding_sheet_eV": -0.233, "rigid_work_of_separation_J_per_m2": 0.303, "spacing_between_outer_planes_A": 3.397}, "largest_force_eV_per_A": 0.037, "structure_from_learned_potential": {"cell_A": [[-3.304, 11.444, 0.0], [-8.259, -8.583, 0.0], [0.0, 0.0, 29.974]], "symbols": ["Mo", "Se", "Se", "Mo", "Se", "Se", "Mo", "Se", "Se", "Mo", "Se", "Se", "Mo", "Se", "Se", "Mo", "Se", "Se", "Mo", "Se", "Se", "Mo", "Se", "Se", "Mo", "Se", "Se", "Mo", "Se", "Se", "Mo", "Se", "Se", "Mo", "Se", "Se", "Mo", "Se", "Se", "Se", "Se", "Se", "Se", "Se", "Se", "Se", "Se", "Se", "Se", "Se", "Se", "V", "V", "V", "V", "V", "V", "V", "V", "V", "V", "V", "V", "Se", "Se", "Se", "Se", "Se", "Se", "Se", "Se", "Se", "Se", "Se", "Se", "Se", "Se", "Se", "Se", "Se", "Se", "Se", "Se", "Se", "Se", "Se", "Se", "V", "V", "V", "V", "V", "V", "V", "V", "V", "V", "V", "V", "Se", "Se", "Se", "Se", "Se", "Se", "Se", "Se", "Se", "Se", "Se", "Se"], "positions_A": [[-11.813, -1.98, 21.321], [-11.811, -0.071, 22.971], [-11.8, -0.072, 19.666], [-13.461, 0.882, 21.309], [-13.464, 2.787, 22.962], [-13.458, 2.788, 19.649], [-15.116, 3.738, 21.304], [-15.119, 5.642, 22.965], [-15.121, 5.652, 19.654], [-10.153, 0.88, 21.317], [-10.157, 2.788, 22.967], [-10.151, 2.782, 19.654], [-11.809, 3.737, 21.308], [-11.811, 5.642, 22.967], [-11.815, 5.644, 19.656], [-13.467, 6.595, 21.316], [-13.463, 8.504, 22.974], [-13.465, 8.508, 19.674], [-8.506, 3.74, 21.309], [-8.507, 5.645, 22.967], [-8.508, 5.647, 19.651], [-10.16, 6.594, 21.311], [-10.154, 8.503, 22.968], [-10.162, 8.498, 19.658], [-11.808, 9.457, 21.32], [-11.805, 11.368, 22.97], [-11.804, 11.361, 19.664], [-5.207, 3.742, 21.311], [-5.208, 5.646, 22.97], [-5.203, 5.657, 19.661], [-6.858, 6.602, 21.311], [-6.855, 8.509, 22.964], [-6.85, 8.509, 19.652], [-8.506, 9.459, 21.306], [-8.504, 11.366, 22.961], [-8.507, 11.364, 19.648], [-10.154, 12.321, 21.309], [-10.159, 14.228, 22.965], [-10.157, 14.232, 19.652], [-0.005, -0.0, 16.161], [-1.646, 5.731, 16.129], [-2.462, 2.387, 16.154], [-3.308, -0.953, 16.16], [-4.132, -4.291, 16.163], [-4.14, 8.098, 16.142], [-4.946, 4.763, 16.15], [-5.778, 1.442, 16.161], [-6.612, -1.887, 16.152], [-7.426, -5.232, 16.16], [-8.26, 3.819, 16.169], [-9.098, 0.488, 16.146], [-1.921, 0.464, 14.646], [-3.581, 6.192, 14.631], [-4.381, 2.861, 14.642], [-5.23, -0.457, 14.646], [-6.061, -3.802, 14.644], [-2.776, -2.869, 14.642], [-6.886, 5.244, 14.645], [-7.704, 1.929, 14.645], [-8.533, -1.405, 14.633], [-1.078, 3.811, 14.637], [-6.877, -7.155, 14.648], [-11.027, 0.952, 14.638], [-1.382, -1.429, 13.133], [-3.021, 4.291, 13.128], [-3.849, 0.958, 13.135], [-4.683, -2.376, 13.135], [-5.505, -5.717, 13.142], [-5.511, 6.675, 13.132], [-6.329, 3.342, 13.139], [-7.156, 0.015, 13.133], [-7.978, -3.328, 13.13], [-0.544, 1.908, 13.137], [-9.638, 2.392, 13.139], [-2.205, 7.636, 13.126], [0.0, 0.0, 10.027], [-1.652, 5.722, 10.027], [-2.478, 2.384, 10.027], [-3.304, -0.954, 10.027], [-4.13, -4.292, 10.027], [-4.13, 8.106, 10.027], [-4.956, 4.768, 10.027], [-5.781, 1.43, 10.027], [-6.607, -1.907, 10.027], [-7.433, -5.245, 10.027], [-8.259, 3.815, 10.027], [-9.085, 0.477, 10.027], [-1.927, 0.477, 8.519], [-3.579, 6.199, 8.519], [-4.405, 2.861, 8.519], [-5.231, -0.477, 8.519], [-6.057, -3.815, 8.519], [-2.753, -2.861, 8.519], [-6.883, 5.245, 8.519], [-7.708, 1.907, 8.519], [-8.534, -1.43, 8.519], [-1.101, 3.815, 8.519], [-6.883, -7.153, 8.519], [-11.012, 0.954, 8.519], [-1.376, -1.43, 7.0], [-3.028, 4.292, 7.0], [-3.854, 0.954, 7.0], [-4.68, -2.384, 7.0], [-5.506, -5.722, 7.0], [-5.506, 6.676, 7.0], [-6.332, 3.338, 7.0], [-7.158, 0.0, 7.0], [-7.984, -3.338, 7.0], [-0.551, 1.907, 7.0], [-9.636, 2.384, 7.0], [-2.202, 7.63, 7.0]]}, "structure_after_dft": {"cell_A": [[-3.304, 11.444, 0.0], [-8.259, -8.583, 0.0], [0.0, 0.0, 29.974]], "symbols": ["Mo", "Se", "Se", "Mo", "Se", "Se", "Mo", "Se", "Se", "Mo", "Se", "Se", "Mo", "Se", "Se", "Mo", "Se", "Se", "Mo", "Se", "Se", "Mo", "Se", "Se", "Mo", "Se", "Se", "Mo", "Se", "Se", "Mo", "Se", "Se", "Mo", "Se", "Se", "Mo", "Se", "Se", "Se", "Se", "Se", "Se", "Se", "Se", "Se", "Se", "Se", "Se", "Se", "Se", "V", "V", "V", "V", "V", "V", "V", "V", "V", "V", "V", "V", "Se", "Se", "Se", "Se", "Se", "Se", "Se", "Se", "Se", "Se", "Se", "Se", "Se", "Se", "Se", "Se", "Se", "Se", "Se", "Se", "Se", "Se", "Se", "Se", "V", "V", "V", "V", "V", "V", "V", "V", "V", "V", "V", "V", "Se", "Se", "Se", "Se", "Se", "Se", "Se", "Se", "Se", "Se", "Se", "Se"], "positions_A": [[-11.772, -1.972, 21.249], [-11.769, -0.062, 22.9], [-11.754, -0.065, 19.59], [-13.419, 0.887, 21.233], [-13.424, 2.792, 22.89], [-13.418, 2.793, 19.572], [-15.075, 3.744, 21.229], [-15.082, 5.647, 22.895], [-15.084, 5.66, 19.58], [-10.107, 0.884, 21.246], [-10.114, 2.792, 22.899], [-10.107, 2.787, 19.583], [-11.768, 3.739, 21.237], [-11.773, 5.645, 22.899], [-11.78, 5.646, 19.586], [-13.429, 6.6, 21.246], [-13.424, 8.51, 22.905], [-13.429, 8.51, 19.602], [-8.463, 3.745, 21.24], [-8.466, 5.652, 22.897], [-8.471, 5.65, 19.579], [-10.122, 6.598, 21.241], [-10.112, 8.507, 22.896], [-10.125, 8.498, 19.581], [-11.767, 9.459, 21.247], [-11.759, 11.372, 22.9], [-11.761, 11.362, 19.591], [-5.167, 3.751, 21.239], [-5.17, 5.657, 22.899], [-5.163, 5.665, 19.585], [-6.819, 6.61, 21.236], [-6.815, 8.518, 22.889], [-6.811, 8.516, 19.573], [-8.467, 9.464, 21.229], [-8.462, 11.37, 22.888], [-8.466, 11.372, 19.567], [-10.111, 12.327, 21.235], [-10.116, 14.234, 22.895], [-10.118, 14.239, 19.576], [0.007, -0.064, 16.216], [-1.548, 5.753, 16.143], [-2.305, 2.339, 16.22], [-3.242, -1.019, 16.173], [-4.232, -4.336, 16.21], [-4.216, 7.969, 16.165], [-4.952, 4.668, 16.13], [-5.739, 1.514, 16.142], [-6.611, -1.743, 16.177], [-7.374, -5.195, 16.212], [-8.353, 3.843, 16.238], [-9.16, 0.581, 16.195], [-1.779, 0.287, 14.65], [-3.468, 5.871, 14.737], [-4.058, 2.772, 14.773], [-4.991, -0.237, 14.733], [-6.146, -3.535, 14.714], [-2.967, -3.108, 14.619], [-7.199, 5.179, 14.582], [-7.931, 2.143, 14.578], [-8.587, -1.097, 14.622], [-0.868, 3.88, 14.65], [-7.018, -7.134, 14.652], [-11.22, 0.749, 14.713], [-1.432, -1.539, 13.124], [-2.941, 4.214, 13.122], [-3.745, 0.979, 13.12], [-4.725, -2.31, 13.157], [-5.619, -5.674, 13.138], [-5.532, 6.564, 13.219], [-6.358, 3.356, 13.219], [-7.122, 0.124, 13.208], [-7.977, -3.219, 13.129], [-0.566, 1.905, 13.126], [-9.756, 2.396, 13.138], [-2.265, 7.587, 13.159], [0.0, 0.0, 10.083], [-1.652, 5.722, 10.083], [-2.478, 2.384, 10.083], [-3.304, -0.954, 10.083], [-4.13, -4.292, 10.083], [-4.13, 8.106, 10.083], [-4.956, 4.768, 10.083], [-5.781, 1.43, 10.083], [-6.607, -1.907, 10.083], [-7.433, -5.245, 10.083], [-8.259, 3.815, 10.083], [-9.085, 0.477, 10.083], [-1.927, 0.477, 8.575], [-3.579, 6.199, 8.575], [-4.405, 2.861, 8.575], [-5.231, -0.477, 8.575], [-6.057, -3.815, 8.575], [-2.753, -2.861, 8.575], [-6.883, 5.245, 8.575], [-7.708, 1.907, 8.575], [-8.534, -1.43, 8.575], [-1.101, 3.815, 8.575], [-6.883, -7.153, 8.575], [-11.012, 0.954, 8.575], [-1.376, -1.43, 7.054], [-3.028, 4.292, 7.054], [-3.854, 0.954, 7.054], [-4.68, -2.384, 7.054], [-5.506, -5.722, 7.054], [-5.506, 6.676, 7.054], [-6.332, 3.338, 7.054], [-7.158, 0.0, 7.054], [-7.984, -3.338, 7.054], [-0.551, 1.907, 7.054], [-9.636, 2.384, 7.054], [-2.202, 7.63, 7.054]]}}], "notes_on_the_results": {"notes": ["in the second cell, the contact's top layer has distorted, by up to 0.39 Å, as in a charge density wave that fits this cell or by the sheet's pull, while the slab's bottom was held flat, so the barriers and the step in the vacuum level include any change that this makes in the contact"]}, "run_times": ["starting structure from the learned potential PET-MAD, 2 runs (9 to 111 atoms): 14 to 27 s each on 16 vCPUs (Intel Xeon).", "r²SCAN+rVV10 relaxation in our DFT code (9 atoms): 31 s on 16 vCPUs (AMD EPYC).", "r²SCAN+rVV10 single point in our DFT code (9 atoms): 63 s on 16 vCPUs (AMD EPYC).", "r²SCAN+rVV10 single points on the whole and its two parts in our DFT code (9 atoms): 35 s on 16 vCPUs (Intel Xeon).", "r²SCAN+rVV10 relaxation in our DFT code (111 atoms): 3,229 s on 60 vCPUs (AMD EPYC).", "r²SCAN+rVV10 single point in our DFT code (111 atoms): 160 s on 60 vCPUs (AMD EPYC).", "r²SCAN+rVV10 single points on the whole and its two parts in our DFT code (111 atoms): 301 s on 60 vCPUs (AMD EPYC)."]}